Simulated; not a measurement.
{"formula": "Mg4Au2Sn", "space_group": "R-3m", "property": "Mössbauer parameters", "of": {"nucleus": "197Au"}, "method": {"name": "r²SCAN", "program": "dft", "known_error": "Those of linear gold(I) were 11 to 38% too small, and those of square-planar gold(III) up to 1.9 mm/s off, most of all where the measured one is near zero."}, "notes": ["Spin–orbit coupling is left out, which can move the gradients at and beside Au and Sn. In our tests it moved some heavy elements' by next to nothing, and Bi's in Bi₂Se₃ by over half.", "The line was fitted to shifts from −1.47 to +2.45 mm/s, so one outside that range may be further off."], "structure": {"cell": {"a": 4.632, "c": 23.598}, "sites": [["Mg", "6c", 0, 0, 0.1308], ["Mg", "6c", 0, 0, 0.3889], ["Au", "6c", 0, 0, 0.2446], ["Sn", "3a", 0, 0, 0]], "relaxed_in": "r²SCAN", "starting_structure": "a calculated one from the Alexandria database"}, "values": {"sites": {"Au": {"isomer_shift_mm_per_s": null, "quadrupole_splitting_mm_per_s": 0.58, "Vzz_1e21_V_per_m2": 5.48, "asymmetry": 0, "Vzz_axis": "along c (towards a neighbouring Mg)"}}}, "ground_state": {"method": "r²SCAN", "program": "dft", "energy_above_hull_meV_per_atom": 80, "magnetic_order": "none"}, "notes_on_the_results": {"notes": ["The parameters are for atoms at rest. Velocities are for the γ ray of 77.3 keV. The splitting has the sign of eQVzz, for the ground level's tabulated quadrupole moment Q of +547 mb (Stone, IAEA, INDC(NDS)-0833, 2021).", "At Au the isomer shift comes out as +5.61 mm/s.", "By Löwdin's projections in the DFT code, Au's d orbitals hold 9.82 electrons, and dxy + dx²−y² − (dxz + dyz)/2 − dz² is −0.01, with z along the axis of Vzz. These counts move charge from anions to cations, so they compare only between sites with like neighbours, and to about 0.03 electron. A positive imbalance makes Vzz more positive, but uneven p orbitals, which aren't counted, often outweigh it.", "The isomer shift is against a source in Pt, from the density at the nucleus by a straight line that is fitted to the measured shifts of 12 sites. It misses those by nearly a fifth of their range, so the shift isn't given as a value."]}, "run_times": {"this_property": ["r²SCAN single point with electric field gradients (7 atoms, 2,916 k-points): 58 s on 4 vCPUs (Intel Xeon).", "r²SCAN single point with electric field gradients on a coarser k-mesh as a check (7 atoms, 1,372 k-points): 64 s on 4 vCPUs (Intel Xeon).", "r²SCAN single point (7 atoms, 784 k-points): 16 s on 4 vCPUs (AMD EPYC).", "Together these used 9.2 vCPU-minutes."]}}